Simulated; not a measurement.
{"formula": "DySe2", "space_group": "P4/nmm", "property": "Seebeck coefficient against doping and temperature", "of": {"carriers": "electrons"}, "method": {"name": "Boltzmann equation at a constant relaxation time, on HSE06's bands without spin–orbit coupling, as our own script fitted them to its levels and r²SCAN's", "program": "Our DFT code and BoltzTraP2 26.3.1", "known_error": "In our tests on five undoped semimetals at 300 K, it had the wrong sign in two, and missed the measured coefficients by 8 to 79 μV/K, while it gave another, Fe₂VAl, a false gap of about 1 eV. In later tests with our DFT code on ScAs and WSi₂, whose bands overlap by over 1 eV, it had the right signs, and missed their small coefficients by up to 7 μV/K. Our only test on a doped crystal whose bands overlap by over 0.1 eV in r²SCAN was Cu₃SbSe₄, which is really a semiconductor, and there it missed measured coefficients by up to 370 μV/K. Those tests were with spin–orbit coupling."}, "notes": ["Each mass is that of one parabolic band with as many electrons and the same conductivity or Seebeck coefficient. Those are of the electrons alone, and count the undoped crystal's own among them. The Seebeck mass is null where no such band was found.", "While one sign of carrier conducts, the coefficient depends on how the relaxation time changes with energy, and not on its length. The second set of values has scattering in proportion to the density of states, which in doped crystals missed measurements by more, nearly always falling short, and sometimes had the wrong sign. Among undoped semimetals it had the measured sign in CoSi, NbP, NbAs, TaAs and ScAs, but on r²SCAN's bands not in Fe₂VAl.", "Doping only moves the Fermi level in the static crystal's bands, which is crude at 10²¹ per cm³. Phonon drag and polarons are left out, and whether the crystal can be so doped or so heated isn't calculated.", "The remaining notes are on the crystal's structure and ground state.", "A real form can lie above another if it is made at high pressure or temperature. DFT can also misrank two forms, as r²SCAN puts rutile above anatase, and hcp Co above bcc.", "Dy is calculated as trivalent, with its 4f electrons held in the core, so their moment and levels are left out. Its PAW file is pslibrary's, regenerated with an added f projector that was set by agreement with VASP."], "caution": "Some of these results are doubtful; see the notes after them.", "structure": {"origin_choice": 2, "cell": {"a": 4.06, "c": 8.275}, "sites": [["Dy", "2c", 0.25, 0.25, 0.2731], ["Se", "2a", 0.75, 0.25, 0], ["Se", "2c", 0.25, 0.25, 0.6306]], "relaxed_in": "r²SCAN", "starting_structure": "a calculated one from the Materials Project"}, "values": {"seebeck_coefficient_microvolt_per_K": null}, "ground_state": {"method": "r²SCAN", "program": "our DFT code", "energy_above_hull_meV_per_atom": 34, "magnetic_order_without_4f_moments": "none"}, "notes_on_the_results": {"notes": ["The fit to HSE06's levels misses by more than our check allows. The interpolation misses further points by about 25 meV, which is more than our check allows. So the figures are only a guide, and aren't counted as this crystal's values.", "The bands are r²SCAN's, corrected by a fit to HSE06's own levels at 97 k-points. Near the edges the fit misses a point that is left out of it by about 84 meV, on average.", "The bands have an overlap of 5.41 eV, against an overlap of 4.74 eV in r²SCAN. A narrow gap or an overlap can change much with the method, and these results with it. The 4f electrons of Dy are held in the core. That leaves out their moments, which would scatter the carriers, and their levels, which may lie in the gap and trap them.", "Within 0.3 eV of their bottom, the conduction bands have minima at X (2 valleys). Valleys with a barrier of under 15 meV between them count as one.", "These bands leave out spin–orbit coupling, which our DFT code can't give with the PAW files that we made to hold 4f in the core. It would change the coefficient wherever it splits or moves a band's edge. In VASP's r²SCAN, the bands have an overlap of 4.72 eV with it, and an overlap of 4.75 eV without.", "BoltzTraP2 interpolated the bands from 740 k-points that symmetry leaves distinct, and misses further points in and around the overlap by about 25 meV.", "If the real crystal has a gap, even HSE06 may leave it too narrow or closed, since the structure was relaxed without one, which can move the bonds that set it.", "The undoped crystal's own electrons and holes change the coefficient by 10 μV/K or more up to 10²⁰ per cm³ at 300 K, up to 10²¹ at 600 K and up to 10²¹ at 900 K, and the second set's often at heavier doping and lower temperature too. Those values, of which some even have their sign reversed, hang on the overlap, and on giving electrons and holes the same relaxation time.", "The undoped values hang on the overlap, and the coefficient above all on the assumption that electrons and holes have the same relaxation time. At 900 K the two sets disagree even in its sign, so the bands alone don't settle it.", "The values without an axis are for grains of all orientations side by side. It can conduct under 5% as well along c as it does at best, so the coefficient there is of little use, and a few carriers of the other sign can set it.", "The highest power factor is sought among the dopings of 10¹⁷ to 10²¹ per cm³ that give the coefficient the carriers' own sign, and leave the Fermi level within 0.5 eV of the overlap. At 600 and 900 K it is still rising at one of those limits. At 300, 600 and 900 K its coefficient is under 100 μV/K in size, so the carriers' own conduction of heat would leave a poor thermoelectric.", "The remaining notes are on the crystal's structure and ground state.", "Another structure of this formula, one built by analogy with a form of PmSe₂, in space group P2_1/c, lies 18 meV per atom below the crystal."]}, "run_times": {"this_property": ["Our DFT code, r²SCAN single point with band energies, 6 runs (6 atoms, 384 k-points): from 7 s (bands at 12 k-points) to 14 s (bands at 251 k-points) on 4 vCPUs (AMD EPYC), summing to 62 s.", "Our DFT code, r²SCAN single point with band energies (6 atoms, 384 k-points, bands at 258 k-points): 7 s on 16 vCPUs (AMD EPYC).", "Gaussian-process model of a hybrid's correction to the bands, 5 runs: 1 s each on 4 vCPUs (Intel Xeon), summing to 5 s.", "Our DFT code, HSE06 single point with band energies, 4 runs (6 atoms, 75 k-points, light settings): from 1.8 min (bands at 17 k-points) to 2.6 min (bands at 28 k-points) on 16 vCPUs, summing to 8.4 min.", "BoltzTraP2, band interpolation and Boltzmann transport (6 atoms, 18 bands, 740 irreducible k-points): 28 s on 4 vCPUs (Intel Xeon).", "BoltzTraP2, band interpolation and search for valleys (6 atoms, 18 bands, 740 irreducible k-points): 16 s on 4 vCPUs (Intel Xeon).", "Together these used 2.4 vCPU-hours."]}}